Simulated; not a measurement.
{"formula": "CuMn2O6", "space_group": "P-31m", "property": "relaxed structure and formation energy", "method": {"name": "r²SCAN+U (U = 1.7 eV on Mn)", "program": "dft", "known_error": "On oxides and halides with a U in our tests, it missed measured formation enthalpies by 0.03 eV per atom and volumes by 1% on average. Its competing phases and elements may have used any of our builds. Put on one zero, their energies agreed within 0.13 meV per atom in nine of ten, but about one magnetic run in fifty ended in another state."}, "notes": ["A learned potential took the relaxation's first steps, and DFT finished it. No distortion of lower symmetry was looked for, except any that an order of spins or orbitals brings, so the crystal may be unstable against one.", "The hull is built from a list of measured and predicted phases of these elements, in the same method. Most of those were relaxed by a learned potential and then loosely by DFT, which in a few left the potential's cell as it was.", "The energies of the metals with a U, and of O₂, F₂ and Cl₂, each have a shift that is fitted to measured formation enthalpies.", "The states at the Fermi level are averaged over about 0.1 eV.", "The formation energy is relative to fcc Cu, Mn's fitted energy and O₂'s fitted energy.", "r²SCAN binds monovalent Cu in oxides too weakly against divalent Cu and the metal, by about 0.1 eV for each Cu atom in our test against measurement. So it makes Cu₂O unstable against CuO and Cu, though the real one is stable.", "r²SCAN+U can choose the wrong magnetic order, or give one to a crystal that really has none."], "caution": "Some of these results are doubtful; see the notes after them.", "values": {"formation_energy_eV_per_atom": -1.296, "energy_above_hull_meV_per_atom": 123, "band_gap_eV": 0.0, "states_at_fermi_level_per_eV_per_atom": 0.57, "unenhanced_sommerfeld_coefficient_mJ_per_K2_per_mol_of_atoms": 1.34, "density_g_per_cm3": 5.31, "volume_Å3_per_atom": 9.36, "magnetic_order": "ferrimagnetic", "kind_of_order_is_decided_in_this_method": true, "net_moment_μB_per_formula_unit": 3.0, "dimensions_of_bonding": 3, "is_polar": false, "nearest_neighbours_Å": {"Mn–O": 1.87, "Cu–O": 2.0}, "neighbours": {"Cu": "6 O at 2.00 Å [CuO₆ octahedron, angles 86 to 94°]", "Mn": "6 O at 1.87 Å [MnO₆ octahedron, angles 84 to 93°]", "O": "2 Mn at 1.87 Å and 1 Cu at 2.00 Å"}, "shortest_distances_of_other_pairs_Å": {"Mn–Mn": 2.79, "Cu–Mn": 3.48}, "lowest_mixture_of_other_formulas": [{"formula": "MnO2", "space_group": "P4_2/mnm", "share_of_atoms": 0.667, "formation_energy_eV_per_atom": -1.836, "structure_is_from": "the Materials Project"}, {"formula": "Cu3O4", "space_group": "P2_1/c", "share_of_atoms": 0.259, "formation_energy_eV_per_atom": -0.753, "structure_is_by_analogy": true}, {"formula": "O2", "share_of_atoms": 0.074}], "energy_above_that_mixture_meV_per_atom": 123}, "structure": {"cell": {"a": 4.825, "c": 4.176}, "sites": [["Cu", "1a", 0, 0, 0], ["Mn", "2d", "1/3", "2/3", 0.5], ["O", "6k", 0.3518, 0, 0.2552]], "relaxed_in": "r²SCAN+U (U = 1.7 eV on Mn)", "before_relaxation": {"source": "a calculated one, made by putting other elements into a structure from the Materials Project or the Crystallography Open Database and relaxing it with the learned potential PET-OMat", "space_group": "P-31m", "cell": {"a": 4.933, "c": 4.23}, "sites": [["Cu", "1a", 0, 0, 0], ["Mn", "2d", "1/3", "2/3", 0.5], ["O", "6k", 0.3527, 0, 0.2553]]}}, "notes_on_the_results": {"notes": ["Through its 6 O, Cu shares corners with 12 Mn. Through its 6 O, Mn shares edges with 3 Mn, and corners with 6 Cu.", "Another structure of this formula, one built by analogy with a form of CuV₂O₆, in space group P-1, lies 145 meV per atom above the crystal.", "Occupations of the d shells' natural orbitals, out of 1 for each spin, with U = 1.7 eV on Mn: Mn, majority 0.97 × 3, 0.51 × 2 and minority 0.33 × 2, 0.14 × 2, 0.13.", "The electrons with a U may settle in several states, and this is the lowest that a search found in this cell.", "The crystal comes out as a metal with its U, which suits insulators: a U favours moments, and an order of charges or orbitals that would open a gap can be missed."]}, "run_times": {"relaxation_and_ground_state": ["r²SCAN+U single point, 8 runs (9 atoms, spin-polarised): from 3 s (80 k-points, light settings) to 32 s (1,200 k-points) on 4 vCPUs, summing to 91 s.", "r²SCAN+U search for the lowest filling of the orbitals, 2 runs (9 atoms, 36 k-points, spin-polarised, light settings): 6 to 8 s each on 4 vCPUs (Intel Xeon 6975P-C).", "r²SCAN+U single point, 5 runs (9 atoms, 150 k-points, spin-polarised): 17 to 49 s each on 4 vCPUs, summing to 2.4 min.", "r²SCAN+U relaxation (9 atoms, 576 k-points, spin-polarised, 6 steps): 21 s on 4 vCPUs (Intel Xeon 6975P-C).", "r²SCAN+U single point, 11 runs (light settings): from 9 s (9 atoms, 392 k-points) to 22 s (18 atoms, 196 k-points, spin-polarised) on 4 vCPUs (AMD EPYC), summing to 2.7 min.", "r²SCAN+U single point, 10 runs (18 atoms, spin-polarised): from 7 s (196 k-points, light settings) to 29 s (600 k-points) on 16 vCPUs (AMD EPYC), summing to 2.3 min.", "r²SCAN+U relaxation, 2 runs (18 atoms, spin-polarised, 9 steps): 38 s (240 k-points) and 48 s (245 k-points) on 16 vCPUs (AMD EPYC).", "r²SCAN+U single point with band energies (9 atoms, 1,200 k-points, bands at 328 k-points, spin-polarised): 18 s on 16 vCPUs (AMD EPYC).", "r²SCAN+U single point with band energies (9 atoms, 1,200 k-points, bands at 39 k-points, spin-polarised): 35 s on 4 vCPUs (Intel Xeon Platinum 8488C).", "Together these used 96 vCPU-minutes."]}}